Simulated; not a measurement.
{"formula": "C6H4N2S4", "space_group": "P2_1/c", "property": "electric field gradients and quadrupole couplings", "method": {"name": "r²SCAN+rVV10", "program": "dft", "known_error": "In our tests on 74 crystals, 83 quadrupole couplings of various elements lay typically 10% from the measured ones, and within 25% four times in five, though small ones can be far off."}, "notes": ["The gradients are for atoms at rest. Vzz is the tensor's principal value of largest size. A coupling is the size of eQVzz/h, for the isotope's tabulated quadrupole moment Q (Stone, IAEA, INDC(NDS)-0833, 2021). A site's number counts its element's sites in the structure's order.", "Our tests had no ²H, and no ¹⁴N in a molecule. Where water or a CH₃, NH₃ or NH₄ group turns, a measured coupling is an average, and can be far smaller.", "The remaining notes are on the crystal's structure and ground state.", "In a crystal of molecules, the gap in r²SCAN+rVV10 was typically 35 to 45% narrower than by G₀W₀ in our tests."], "caution": "Some of these results are doubtful; see the notes after them.", "values": {"sites": {"C1": {"Vzz_1e21_V_per_m2": -2.03, "asymmetry": 0.33}, "C2": {"Vzz_1e21_V_per_m2": -1.78, "asymmetry": 0.59}, "C3": {"Vzz_1e21_V_per_m2": -2.44, "asymmetry": 0.2}, "H1": {"Vzz_1e21_V_per_m2": 2.88, "asymmetry": 0.08, "isotope": "2H", "quadrupole_coupling_size_MHz": 0.199, "highest_NQR_line_MHz": 0.154}, "H2": {"Vzz_1e21_V_per_m2": 2.76, "asymmetry": 0.1, "isotope": "2H", "quadrupole_coupling_size_MHz": 0.191, "highest_NQR_line_MHz": 0.148}, "N": {"Vzz_1e21_V_per_m2": 7.19, "asymmetry": 0.93, "Vzz_axis": "at 47° to its shortest bond (to C)", "isotope": "14N", "quadrupole_coupling_size_MHz": 3.55, "highest_NQR_line_MHz": 3.5}, "S1": {"Vzz_1e21_V_per_m2": 18.3, "asymmetry": 0.98, "isotope": "33S", "quadrupole_coupling_size_MHz": 30.7, "highest_NQR_line_MHz": 17.6}, "S2": {"Vzz_1e21_V_per_m2": 18.9, "asymmetry": 0.93, "isotope": "33S", "quadrupole_coupling_size_MHz": 31.7, "highest_NQR_line_MHz": 18.0}}}, "structure": {"cell": {"a": 3.868, "b": 10.081, "c": 11.171, "beta": 101.03}, "sites": [["C", "4e", 0.0755, 0.1254, 0.138], ["C", "4e", 0.1268, 0.1242, 0.5991], ["C", "4e", 0.2851, 0.1723, 0.2385], ["H", "4e", 0.0056, 0.5228, 0.3748], ["H", "4e", 0.4048, 0.1146, 0.3175], ["N", "4e", 0.1051, 0.0048, 0.5568], ["S", "4e", 0.0845, 0.737, 0.4779], ["S", "4e", 0.3768, 0.1595, 0.7426]], "relaxed_in": "r²SCAN+rVV10", "starting_structure": "a measured one from the Crystallography Open Database"}, "ground_state": {"method": "r²SCAN+rVV10", "program": "dft", "energy_above_hull_meV_per_atom": 351, "magnetic_order": "none"}, "notes_on_the_results": {"notes": ["By Löwdin's projections, N's p orbital along the axis of Vzz holds 1.01 electrons, and the two across it 1.40 each on average. These counts move charge from anions to cations, so they compare only between sites with like neighbours, and to about 0.03 electron. In our tests such counts followed large changes of a gradient, but not always those of about 10%.", "Where the asymmetry is near 1, Vzz's sign and axis say little."]}, "run_times": {"this_property": ["r²SCAN+rVV10 single point with electric field gradients (32 atoms, 96 k-points): 14 s on 16 vCPUs (AMD EPYC).", "r²SCAN+rVV10 single point (32 atoms, 96 k-points): 22 s on 16 vCPUs (Intel Xeon).", "Together these used 9.6 vCPU-minutes."]}}